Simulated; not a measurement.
{"guest": "S", "face": "ε-TaN(10-11)", "about": "S in place of N, from the face inwards. That bears on whether it gathers at the face of a growing film of TaN, or is buried in it. The face was cut from the crystal with a = 5.21, c = 2.91 Å, with N outermost.", "method": "Plane-wave PAW DFT in VASP 6.6.1, with its usual datasets at 450 eV. rev-vdW-DF2 made the structures, from the proposals of the learned potential PET-MAD. RPBE, BEEF-vdW and r²SCAN+rVV10 are single points on those, with all lengths scaled to each one's own lattice. The face is an ideal one, in a small cell with no other defect, and energies are electronic unless they say otherwise. The slab is Ta45N45, 11.6 Å thick with its lowest 33 atoms held, in a cell of 0.84 nm² by 25.2 Å. Its k-mesh is 2×2 shifted for structures and 4×4 shifted for energies, which are extrapolated from a Gaussian smearing of 0.2 eV, and have a dipole correction. The slab's runs have no spin, and each state was tested for a magnet from one start in rev-vdW-DF2. Against rev-vdW-DF2's, lengths are +0.8% in RPBE, +0.4% in BEEF-vdW, -0.2% in r²SCAN+rVV10. The guest is counted from H2S less H2, in the gas, and the atom that it replaces from NH3 less 3/2 H2, in the gas, which needn't be in equilibrium with this compound.", "search": "One N atom was replaced in each of 4 of its planes. At each site, PET-MAD relaxed 32 starts up to 1.5 Å off the site, and DFT the lowest one or two that stayed within 2.4 Å of it and left the other atoms on theirs. Any structure in which whole planes of the film had slid was set aside, even if lower, since these values are for the unfaulted film. The guest may be lower between the atoms, on top of the face, or where a neighbour has filled the site, none of which is sought here, and nor is any barrier.", "known_errors": ["Our check against measurements, mostly quoted ones, had only lone atoms in pure metals, with no halogen and only two on a lattice site. It added the interstitials' zero-point energies. For the deepest H's energy against the enthalpy of solution in the bulk, in 14 cases (H), rev-vdW-DF2 was off by a mean 0.11 eV (24% of their mean size), and by 21% in the changes between them, which met our mark. The first figure is 42% in RPBE, 52% in BEEF-vdW and 23% in r²SCAN+rVV10. For the face's state against the deepest, beside the enthalpy of segregation, in 15 cases (C, S, Si and H), rev-vdW-DF2 was off by a mean 0.29 eV (23% of their mean size), and by 56% in the changes between them, which missed our mark. The first figure is 25% in RPBE, 25% in BEEF-vdW and 30% in r²SCAN+rVV10. Those on a lattice site were off by 0.70 eV (50%) and 0.75 eV (79%), against measurements that we had marked beforehand as weak.", "In random samples, the differences between a case's states and tops moved by a mean 0.01 eV (1% of their mean size) and at most 0.10 eV, in 174 cases, with two more k-points each way in rev-vdW-DF2. Lone atoms' formation energies then moved by a mean 0.01 eV (1% of their mean size) and at most 0.14 eV, in 171 cases. The Bader charges' grid wasn't tested.", "Our DFT code, a second code with its own datasets, differed on the energies between states and tops by a mean 0.02 eV (1% of their mean size) and at most 0.14 eV, in 122 cases, and in r²SCAN+rVV10 by a mean 0.02 eV (1% of their mean size) and at most 0.15 eV, in 122 cases. It didn't repeat the formation energies.", "On lattice sites, a larger slab moved those differences in rev-vdW-DF2 by a mean 0.11 eV (13% of their mean size) and at most 0.53 eV, in 18 cases, and the formation energies by a mean 0.09 eV (5% of their mean size) and at most 0.59 eV, in 20 cases.", "Between the atoms, a larger slab moved those differences in rev-vdW-DF2 by a mean 0.08 eV (4% of their mean size) and at most 0.37 eV, in 9 cases, and the formation energies by a mean 0.05 eV (4% of their mean size) and at most 0.20 eV, in 9 cases.", "With three times the starts, on the same potential, 1 of 119 states and 1 of 15 tops were new or over 0.05 eV lower."], "sites": [{"site_under_the_outermost_atoms_Å": 0.0, "the_guest_lies": "in the site", "formation_energy_eV": {"rev-vdW-DF2": -1.04, "RPBE": -0.98, "BEEF-vdW": -1.01, "r²SCAN+rVV10": -1.1, "range": "0.12 eV, 12% of their mean size", "signs": "agree"}, "energy_over_that_at_4.8_Å_eV": {"rev-vdW-DF2": -3.82, "RPBE": -3.68, "BEEF-vdW": -3.72, "r²SCAN+rVV10": -4.0, "range": "0.32 eV, 8% of their mean size", "signs": "agree"}, "in_rev-vdW-DF2": {"move_off_the_site_Å": 0.71, "height_over_the_clean_face's_outermost_atoms_Å": 0.7, "nearest_neighbours_Å": {"Ta": [2.43, 2.46, 2.54]}, "bader_charge_e": -1.03, "largest_move_of_a_film_atom_Å": 0.09, "it_and_its_neighbours_Å": "S 0.00 0.00 0.70; Ta -0.12 -2.07 -0.57; Ta 1.81 0.60 -0.87; Ta -1.58 0.49 -1.23"}}, {"site_under_the_outermost_atoms_Å": 0.8, "the_guest_lies": "beside or over the vacancy, rather than in it", "formation_energy_eV": {"rev-vdW-DF2": -0.53, "RPBE": -0.7, "BEEF-vdW": -0.69, "r²SCAN+rVV10": -0.61, "range": "0.17 eV, 27% of their mean size", "signs": "agree"}, "energy_over_that_at_4.8_Å_eV": {"rev-vdW-DF2": -3.31, "RPBE": -3.4, "BEEF-vdW": -3.4, "r²SCAN+rVV10": -3.51, "range": "0.20 eV, 6% of their mean size", "signs": "agree"}, "in_rev-vdW-DF2": {"move_off_the_site_Å": 2.13, "height_over_the_clean_face's_outermost_atoms_Å": 1.1, "nearest_neighbours_Å": {"Ta": [2.39, 2.41]}, "bader_charge_e": -0.9, "largest_move_of_a_film_atom_Å": 0.2, "it_and_its_neighbours_Å": "S 0.00 0.00 1.10; Ta 1.72 0.54 -0.48; Ta -1.51 0.02 -0.78"}}, {"site_under_the_outermost_atoms_Å": 2.4, "the_guest_lies": "in the site", "formation_energy_eV": {"rev-vdW-DF2": 2.6, "RPBE": 2.58, "BEEF-vdW": 2.56, "r²SCAN+rVV10": 2.72, "range": "0.16 eV, 6% of their mean size", "signs": "agree"}, "energy_over_that_at_4.8_Å_eV": {"rev-vdW-DF2": -0.18, "RPBE": -0.12, "BEEF-vdW": -0.15, "r²SCAN+rVV10": -0.18, "range": "0.06 eV, 38% of their mean size", "signs": "agree"}, "in_rev-vdW-DF2": {"move_off_the_site_Å": 0.1, "height_over_the_clean_face's_outermost_atoms_Å": -2.32, "nearest_neighbours_Å": {"Ta": [2.24, 2.29, 2.34, 2.35, 2.37]}, "bader_charge_e": -1.17, "largest_move_of_a_film_atom_Å": 0.27, "it_and_its_neighbours_Å": "S 0.00 0.00 -2.32; Ta 1.83 0.65 -3.43; Ta 0.72 -0.88 -0.33; Ta -1.81 0.41 -3.74; Ta -0.27 -2.27 -2.85; Ta -0.87 1.81 -1.07"}}, {"site_under_the_outermost_atoms_Å": 4.8, "the_guest_lies": "in the site", "formation_energy_eV": {"rev-vdW-DF2": 2.78, "RPBE": 2.7, "BEEF-vdW": 2.7, "r²SCAN+rVV10": 2.9, "range": "0.20 eV, 7% of their mean size", "signs": "agree"}, "in_rev-vdW-DF2": {"move_off_the_site_Å": 0.1, "height_over_the_clean_face's_outermost_atoms_Å": -4.78, "nearest_neighbours_Å": {"Ta": [2.23, 2.34, 2.34, 2.35, 2.35]}, "bader_charge_e": -1.21, "largest_move_of_a_film_atom_Å": 0.27, "it_and_its_neighbours_Å": "S 0.00 0.00 -4.78; Ta 1.82 0.69 -5.88; Ta -0.92 1.79 -3.59; Ta -0.30 -2.26 -5.31; Ta -1.82 0.43 -6.20; Ta 0.61 -0.93 -2.71"}}], "run_times": ["rev-vdW-DF2 single points on a crystal at several volumes in VASP (6 atoms): 472 s on 16 vCPUs (AMD EPYC).", "RPBE single points on a crystal at several volumes in VASP (6 atoms): 100 s on 16 vCPUs (AMD EPYC).", "BEEF-vdW single points on a crystal at several volumes in VASP (6 atoms): 478 s on 16 vCPUs (AMD EPYC).", "r²SCAN+rVV10 single points on a crystal at several volumes in VASP (6 atoms): 345 s on 16 vCPUs (Intel Xeon).", "a search with the learned potential PET-MAD, 5 runs (90 atoms): 64 to 93 s each on 16 vCPUs (AMD EPYC).", "rev-vdW-DF2 relaxation of a slab in VASP, with the learned potential PET-MAD choosing the steps, 7 runs (90 atoms): 568 to 872 s each on 16 vCPUs (AMD EPYC, Intel Xeon).", "rev-vdW-DF2 single point on a slab in VASP, with Bader's charges by critic2, 5 runs (90 atoms): 1,141 to 1,335 s each on 16 vCPUs (AMD EPYC, Intel Xeon).", "RPBE, BEEF-vdW and r²SCAN+rVV10 single points on a slab in VASP, 5 runs (90 atoms): 4,599 to 6,750 s each on 16 vCPUs (AMD EPYC, Intel Xeon).", "rev-vdW-DF2 test for spin in VASP, 5 runs (90 atoms): 916 to 1,830 s each on 16 vCPUs (AMD EPYC, Intel Xeon).", "rev-vdW-DF2 relaxation of a molecule, and its single points in four functionals, in VASP, 3 runs (2 to 4 atoms): 132 to 206 s each on 16 vCPUs (AMD EPYC, Intel Xeon)."]}